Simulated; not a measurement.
{"formula": "ZrSnSi2O7", "space_group": "C2", "property": "dielectric response", "method": {"name": "r²SCAN perturbation theory, at 0 K", "program": "dft"}, "notes": ["The indices and the reflectance, at normal incidence, hold well below the gap and above the vibrations, and the polarisability is by Clausius and Mossotti's relation. A single permittivity is a mean over directions, and the single index and the reflectance follow from the mean electronic permittivity. The principal indices are listed lowest first, and the birefringence is their spread.", "Tensors have x along a and y in the plane of a and b, and a Born tensor is that of the atom at its site's listed position, with a row for each direction of the field. An element's sites are numbered in the structure's order.", "The listed frequencies are harmonic, at Γ and transverse, with each degenerate set given once. Stability away from Γ wasn't calculated.", "The values leave out spin–orbit coupling.", "The remaining notes are on the crystal's structure and ground state.", "The gap in r²SCAN is typically 20 to 30% too narrow, by our tests."], "caution": "Some of these results are doubtful; see the notes after them.", "structure": {"cell": {"a": 7.02, "b": 8.729, "c": 4.664, "beta": 100.35}, "sites": [["Zr", "2a", 0, 0, 0], ["Sn", "2a", 0, 0.3923, 0], ["Si", "4c", 0.2116, 0.6828, 0.4285], ["O", "2b", 0, 0.6304, 0.5], ["O", "4c", 0.1375, 0.1949, 0.2633], ["O", "4c", 0.1836, 0.8407, 0.2375], ["O", "4c", 0.2082, 0.0462, 0.7556]], "relaxed_in": "r²SCAN", "starting_structure": "a calculated one from the Open Quantum Materials Database"}, "values": {"static_permittivity": null, "electronic_permittivity": 3.91, "ionic_permittivity": null, "refractive_index": 1.98, "principal_refractive_indices": [1.902, 1.984, 2.042], "birefringence": 0.139, "reflectance_below_the_gap": 0.108, "electronic_polarisability_Å3_per_formula_unit": 16.5, "static_permittivity_tensor": null, "electronic_permittivity_tensor": [[4.17, 0, -0.01], [0, 3.94, 0], [-0.01, 0, 3.62]], "born_charges_e": [{"site": "Zr", "mean": 5.19, "tensor": [[5.92, 0, -0.29], [0, 5.35, 0], [-0.06, 0, 4.31]]}, {"site": "Sn", "mean": 3.42, "tensor": [[3.98, 0, 0.67], [0, 3.66, 0], [0.63, 0, 2.61]]}, {"site": "Si", "mean": 3.83, "tensor": [[3.67, -0.23, 0.09], [-0.03, 3.66, -0.05], [-0.08, -0.12, 4.16]]}, {"site": "O1", "mean": -2.2, "tensor": [[-3.21, 0, 0.56], [0, -1.62, 0], [0.53, 0, -1.78]]}, {"site": "O2", "mean": -2.32, "tensor": [[-1.67, 0.06, -0.89], [0.06, -2.62, 0.17], [-0.95, 0.29, -2.68]]}, {"site": "O3", "mean": -2.36, "tensor": [[-2.31, 0.64, -0.28], [0.56, -2.78, 1.12], [-0.05, 1.03, -1.99]]}, {"site": "O4", "mean": -2.36, "tensor": [[-3.04, -0.25, 0.61], [0.01, -1.96, 0.81], [0.53, 0.81, -2.06]]}], "infrared_active_frequencies_cm-1": [38, 80, 134, 150, 156, 180, 201, 233, 235, 267, 292, 301, 358, 369, 394, 412, 412, 458, 489, 514, 535, 550, 662, 855, 866, 871, 887, 899, 960, 1027], "permittivity_that_each_adds": null, "other_optical_frequencies_cm-1": [], "highest_polar_longitudinal_frequency_cm-1": 1083}, "ground_state": {"method": "r²SCAN", "program": "dft", "energy_above_hull_meV_per_atom": 100, "magnetic_order": "none"}, "notes_on_the_results": {"notes": ["The static permittivity is too unsure to count as a result. It rests on a polar vibration so soft, at 38 cm⁻¹, that a small error in the forces would change it by more than a fifth. As calculated, the static permittivity would be 14.7 along b, and from 11.1 to 101 in the plane of a and c, with a mean of 42.2. The polar vibrations' mean frequency, weighted by what each adds and taken over inverse squares, is only roughly 44 cm⁻¹.", "The lowest optical vibration's kinetic energy is 58% Sn and 31% O, and the highest one's 86% O and 14% Si."], "on_the_method": {"known_error": "In our tests against measurements, in r²SCAN, electronic permittivities under 5, in transition metals' compounds, were typically 10% off (4 crystals)."}}, "run_times": {"this_property": ["r²SCAN DFPT Γ-point phonons, permittivity and Born charges with their ground state (11 atoms, 75 k-points, further k-points of its own for the field's response): 45 s on 16 vCPUs (Intel Xeon)."]}}